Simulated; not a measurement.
{"formula": "YScMg", "space_group": "P4/nmm", "property": "orbital make-up of the electronic states", "method": {"name": "r²SCAN, with Löwdin's projections of the states", "program": "our DFT code", "known_error": "In our tests on 61 crystals, our DFT code and VASP agreed within 0.05 eV on a centre and 1 point on a share nine times in ten, but another choice of orbitals often changes a share by 10 to 60% of itself, and typically moves a centre by 0.1 eV, or by 0.3 for an early metal's d and 0.7 for a metal's p."}, "notes": ["Our DFT code projects the states on free atoms' orbitals, made orthogonal by Löwdin's method, and our own script averages over energy, so counts and shares are approximate.", "A shell's centre is the mean energy of the middle 80% of its filled states, over all its element's atoms, and its marks are the means around their 10% and 90% points. Its count includes its share of the bonds, so a formally empty shell has one too.", "Energies are from the Fermi level, and states are counted down to −17 eV. A shell may have gaps between its marks, so its centre is a mean and needn't be a level. Weight in a distant band can pull a mark far out, and the centre too.", "Densities of states are of both spins, and are converged to about 5%, except beside narrow peaks and in dips. Those at the Fermi level are averaged over about 0.1 eV, so beside a steep edge they take in its tail.", "The rest of the states lies in shells that aren't named, such as most elements' outer s, or in no orbital, as between the atoms. Most metals' empty p shells aren't projected on, so their neighbours' counts and shares take in part of that weight.", "The d shells of Y and Sc are wide enough to take in part of the neighbours' states, so their weight in the filled states and at the Fermi level can be too high.", "The remaining notes are on the crystal's structure and ground state.", "r²SCAN can give a metal moments that are too large, or that the real one lacks, and can choose the wrong order."], "caution": "The crystal's structure or ground state is in some doubt; see the notes after the results.", "values": {"filled_shells": {"Y 4d": {"electrons_per_atom": 2.4, "centre_eV": -0.98, "lower_mark_eV": -2.4, "upper_mark_eV": -0.2}, "Sc 3d": {"electrons_per_atom": 1.7, "centre_eV": -0.82, "lower_mark_eV": -1.9, "upper_mark_eV": -0.2}}, "states_at_the_fermi_level_per_eV_per_atom": 0.67, "mean_states_per_eV_per_atom_in_ranges_from_the_fermi_level": {"−1.5 to 0 eV": 0.97, "−0.3 to 0 eV": 1.01, "0 to 0.3 eV": 0.66, "0 to 1.5 eV": 1.14}, "shares_at_the_fermi_level_percent": {"Y 4d": 44, "Sc 3d": 33, "the rest": 24}, "states_at_the_fermi_level_per_eV_per_atom_of_its_element": {"Y 4d": 0.87, "Sc 3d": 0.65}}, "structure": {"origin_choice": 2, "cell": {"a": 3.439, "c": 13.805}, "sites": [["Y", "2c", 0.25, 0.25, 0.2431], ["Sc", "2c", 0.25, 0.25, 0.5811], ["Mg", "2c", 0.25, 0.25, 0.9298]], "relaxed_in": "r²SCAN", "starting_structure": "a calculated one from the Alexandria database"}, "ground_state": {"method": "r²SCAN", "program": "our DFT code", "energy_above_hull_meV_per_atom": 71, "magnetic_order": "antiferromagnetic", "kind_of_order_is_decided_in_this_method": false}, "notes_on_the_results": {"notes": ["Within 1.5 eV of the Fermi level the density of states, per eV and atom and averaged over about 0.1 eV, is highest (1.79) at +1.40 eV. Within 1.5 eV of the Fermi level it is lowest (0.54) at −1.45 eV.", "The remaining notes are on the crystal's structure and ground state.", "The magnetic order is undecided, since the lowest states are too close to rank with confidence."]}, "run_times": {"this_property": ["Our DFT code, r²SCAN single point with density of states (12 atoms, 300 k-points, 1,083-point k-mesh for the density of states, spin-polarised): 80 s on 16 vCPUs (Intel Xeon)."]}}